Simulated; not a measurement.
{"formula": "Cr3Nb(PO4)6", "space_group": "R3", "property": "magnetic ground state among collinear orders", "method": {"name": "r²SCAN+U (U = 1 eV on Cr)", "program": "dft", "known_error": "On oxides and halides with a U in our tests, it told rightly whether a magnet has a net moment or is an antiferromagnet in 158 of 184, missed measured ordered moments by 0.3 μB on average, and gave an order to 10 of 11 that really have none. Its competing phases and elements may have used one too. Put on one zero, their energies agreed within 0.13 meV per atom in nine of ten, but about one magnetic run in fifty ended in another state."}, "notes": ["The moments are spins alone, and a site's is that within a sphere whose radius is about 0.4 of its atom's shortest bond.", "A label such as Cr1 counts that element's sites, in the structure's order."], "caution": "Some of these results are doubtful; see the notes after them.", "values": {"magnetic_order": "ferromagnetic", "kind_of_order_is_decided_in_this_method": true, "net_moment_μB_per_formula_unit": 5.0, "magnetisation_T": 0.13, "site_moments_μB": {"Cr1": 1.55, "Cr2": 1.7, "Cr3": 1.76, "O2": -0.04, "O3": -0.05, "O4": -0.04, "O6": -0.07, "O7": -0.04, "O8": -0.03}, "list_of_orders": [{"order": "parallel spins", "energy_meV_per_magnetic_atom": 0}, {"order": "spins opposed in all of the Cr1–Cr2 pairs at 4.65 Å, none of the Cr2–Cr3 pairs at 4.89 Å and none of the Cr1–Cr2 pairs at 5.46 Å", "energy_meV_per_magnetic_atom": 17.1}, {"order": "spins opposed in none of the Cr1–Cr2 pairs at 4.65 Å, 1/3 of the Cr2–Cr3 pairs at 4.89 Å and 1/3 of the Cr1–Cr2 pairs at 5.46 Å", "energy_meV_per_magnetic_atom": 17.4}]}, "structure": {"cell": {"a": 8.313, "c": 21.747}, "sites": [["Cr", "3a", 0, 0, 0], ["Cr", "3a", 0, 0, 0.2137], ["Cr", "3a", 0, 0, 0.5041], ["Nb", "3a", 0, 0, 0.721], ["P", "9b", 0.0061, 0.2879, 0.6067], ["P", "9b", 0.011, 0.7287, 0.1105], ["O", "9b", -0.0135, 0.7996, 0.7703], ["O", "9b", 0.018, 0.8232, 0.0494], ["O", "9b", 0.0641, 0.2142, 0.2612], ["O", "9b", 0.0753, 0.2112, 0.5558], ["O", "9b", 0.1479, 0.4716, 0.3338], ["O", "9b", 0.1546, 0.4919, 0.6144], ["O", "9b", 0.1928, 0.7322, 0.8292], ["O", "9b", 0.2028, 0.7545, 0.123]], "relaxed_in": "r²SCAN+U (U = 1 eV on Cr)", "starting_structure": "a calculated one from the Alexandria database"}, "ground_state": {"method": "r²SCAN+U", "program": "dft", "energy_above_hull_meV_per_atom": 55}, "notes_on_the_results": {"notes": ["By their coarse meshes of k-points, the list's energies can be several meV off.", "This is the lowest state found from 22 collinear starts. The list's distances and energies, per Cr, are from rougher runs with fewer k-points, on the structure relaxed from parallel spins. The list leaves out further states, from +18.8 up.", "The Cr ions lie on a symmetry axis and, by a rough count from the net moment, may have their d level partly filled, and no run started from a Jahn–Teller distortion that alternates from ion to ion. So r²SCAN+U could have missed a gap that needs such a distortion, or an order of the orbitals or charges.", "The electrons with a U may settle in several states, and this is the lowest that a search found in this cell.", "In our tests on oxides of tetravalent or pentavalent Cr, so narrow a gap in r²SCAN with a U was typically a quarter of HSE06's. So it may be several times too narrow, though the only one that we could set against measurement was too wide."]}}